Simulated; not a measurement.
{"formula": "MnPd15Zn4", "space_group": "P4/mmm", "property": "plasma frequency and Fermi velocity", "method": {"name": "r²SCAN", "program": "The DFT code and BoltzTraP2 26.3.1", "known_error": "In our tests on 28 metals, its plasma frequencies missed the measured ones by 13% in the median and were mostly too high, most of all in the magnets Fe and FeSn, at 1.7 and 2.6 times the measured."}, "notes": ["BoltzTraP2 interpolated the bands from 8820 irreducible k-points. The sums over the Fermi surface are at 300 K, without spin–orbit coupling. The plasma frequency is Drude's, unscreened. All electrons are taken to have one mean free path λ, which isn't calculated. Correlations that make electrons heavier are left out.", "These are the figures of the magnetic order that is given, and can change much with that order.", "The remaining notes are on the crystal's structure and ground state.", "r²SCAN can give a metal moments that are too large, or that the real one lacks, and can choose the wrong order."], "caution": "The crystal's structure or ground state is in some doubt; see the notes after the results.", "values": {"plasma_frequency_eV": 4.86, "rms_fermi_velocity_1e5_m_per_s": 3.63, "resistivity_times_mean_free_path_1e-16_ohm_m2": 9.3, "lowest_plasma_frequency_eV": 4.53, "highest_plasma_frequency_eV": 5.02, "resistivity_times_mean_free_path_along_best_axis_1e-16_ohm_m2": 8.87, "resistivity_times_mean_free_path_along_worst_axis_1e-16_ohm_m2": 10.3, "spin_polarisation_of_current_percent": 12}, "structure": {"cell": {"a": 3.877, "c": 19.398}, "sites": [["Mn", "1a", 0, 0, 0], ["Pd", "1c", 0.5, 0.5, 0], ["Pd", "2e", 0, 0.5, 0.5], ["Pd", "2h", 0.5, 0.5, 0.2005], ["Pd", "2h", 0.5, 0.5, 0.4004], ["Pd", "4i", 0, 0.5, 0.1012], ["Pd", "4i", 0, 0.5, 0.3008], ["Zn", "2g", 0, 0, 0.2019], ["Zn", "2g", 0, 0, 0.4002]], "relaxed_in": "r²SCAN", "starting_structure": "a calculated one from the Alexandria database"}, "ground_state": {"method": "r²SCAN", "program": "dft", "energy_above_hull_meV_per_atom": 41, "magnetic_order": "ferromagnetic", "kind_of_order_is_decided_in_this_method": false}, "notes_on_the_results": {"notes": ["The plasma frequency is 5.02 eV in the ab plane and 4.53 along c, with a root mean square of 4.86.", "The resistivity times λ is 8.87 × 10⁻¹⁶ Ω m² in the ab plane and 10.3 along c, with a harmonic mean of 9.30.", "The mean plasma frequency is 3.63 eV for the majority spin and 3.23 eV for the minority spin, which add in squares. In these sums the two spins have 0.44 and 0.56 states per eV and atom, with root-mean-square velocities of 4.09 and 3.22 × 10⁵ m/s. With one relaxation time, the current's spin polarisation is 12%, in favour of the majority spin.", "The remaining notes are on the crystal's structure and ground state.", "The magnetic order is undecided, since the lowest states are too close to rank with confidence."]}, "run_times": {"this_property": ["r²SCAN single point with band energies, 72 runs (20 atoms, 784 k-points, spin-polarised): from 61 s (bands at 160 k-points) to 5.2 min (bands at 245 k-points) on 16 vCPUs, summing to 3.5 h.", "BoltzTraP2, band interpolation and Boltzmann transport, 5 runs (20 atoms): from 8 s (30 bands, 44 irreducible k-points) to 25 s (31 bands, 1,224 irreducible k-points) on 4 vCPUs (AMD EPYC), summing to 69 s.", "BoltzTraP2, band interpolation and Boltzmann transport, 2 runs (20 atoms, 31 bands): 65 s (3,250 irreducible k-points) and 7.8 min (8,820 irreducible k-points) on 32 vCPUs (AMD EPYC).", "Together these used 61 vCPU-hours."]}}